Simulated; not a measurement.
{"formula": "BaNdAgTe2Se", "space_group": "Cmcm", "property": "Bader charges", "method": {"name": "r²SCAN+rVV10, with Bader's analysis of the density", "program": "our DFT code", "known_error": "In our tests on ten compounds of lanthanides with 4f in the core, our DFT code's charge on the lanthanide was 0.03 to 0.08 e higher than VASP's, and no other element's differed by more."}, "notes": ["A Bader charge is not an oxidation state: in a salt it's usually smaller, and in an alloy it also counts how the atoms share the space.", "Our own script averages the atoms' charges, and gives any maximum of the density on a bond between two like atoms of a non-metal or metalloid to those atoms.", "The values leave out spin–orbit coupling.", "The remaining notes are on the crystal's structure and ground state.", "Nd is calculated as trivalent, with its 4f electrons held in the core, so their moment and levels are left out. Its PAW file is pslibrary's, regenerated with an added f projector that was set by agreement with VASP.", "r²SCAN+rVV10 puts Cu's and Ag's filled d levels too high, so such a compound's gap is typically 0.6 to 1.1 eV too narrow, and can close.", "With spin–orbit coupling a gap in r²SCAN+rVV10 is usually too narrow, so it needn't be nearer the real one than the gap without.", "The ground state's values with spin–orbit coupling are our DFT code's without it, plus the changes that VASP finds in r²SCAN, since our DFT code can't add it with our PAW files that hold 4f electrons in the core."], "caution": "The crystal's structure or ground state is in some doubt; see the notes after the results.", "structure": {"cell": {"a": 4.507, "b": 14.878, "c": 11.127}, "sites": [["Ag", "4c", 0, 0.4737, 0.25], ["Ba", "4c", 0, 0.7356, 0.25], ["Nd", "4a", 0, 0, 0], ["Te", "8f", 0, 0.3552, 0.0563], ["Se", "4c", 0, 0.0745, 0.25]], "relaxed_in": "r²SCAN+rVV10", "starting_structure": "a calculated one from the Open Quantum Materials Database"}, "values": {"mean_charges_e": {"Ag": 0.07, "Ba": 1.43, "Nd": 1.8, "Te": -1.09, "Se": -1.13}, "mean_basin_volumes_Å3": {"Ag": 22.0, "Ba": 27.9, "Nd": 20.5, "Te": 42.2, "Se": 31.7}}, "ground_state": {"method": "r²SCAN+rVV10", "program": "our DFT code", "energy_above_hull_meV_per_atom": 0, "magnetic_order_without_4f_moments": "none"}, "notes_on_the_results": {"notes": ["The remaining notes are on the crystal's structure and ground state.", "The ground state's band edges weren't searched for again with spin–orbit coupling, so its gap with that may be too wide."]}, "run_times": {"this_property": ["Our DFT code, r²SCAN+rVV10 single point with Bader charges (12 atoms, 120 k-points): 62 s on 4 vCPUs (Intel Xeon)."]}}